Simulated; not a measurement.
{"formula": "C5H9N2O8Tb", "space_group": "C222_1", "property": "effective masses", "method": {"name": "r²SCAN+rVV10 without spin–orbit coupling or phonons, as the bare bands' conductivity masses, averaged over each edge's carriers at 300 K", "program": "Our DFT code and BoltzTraP2 26.3.1"}, "notes": ["A carrier's mass is the harmonic mean over directions.", "The distance to the next band is the least at one k-point, among the states within 0.1 eV of the edge.", "Real 4f levels, which are left out, can lie within the gap, and then take the place of a band edge.", "Values are capped at 50 mₑ. A heavier mass is only rough, and the interpolation's noise can make it far too light.", "Coordinates of k are in the reciprocal axes of the conventional cell.", "The remaining notes are on the crystal's structure and ground state.", "Tb is calculated as trivalent, with its 4f electrons held in the core, so their moment and levels are left out. Its PAW file is pslibrary's, regenerated with an added f projector that was set by agreement with VASP.", "Tb's filled 4f level can really lie above the anions' bands, and narrow the gap greatly.", "The gap in r²SCAN+rVV10 is usually too narrow, unless a real 4f level lies inside it."], "caution": "Some of these results are doubtful; see the notes after them.", "structure": {"cell": {"a": 6.628, "b": 18.475, "c": 8.387}, "sites": [["N", "8c", 0.1399, 0.0603, 0.3333], ["H", "4a", 0.2571, 0, 0], ["H", "4b", 0, 0.1521, 0.25], ["H", "4b", 0, 0.8137, 0.25], ["H", "8c", 0.1583, 0.0055, 0.3276], ["H", "8c", 0.1915, 0.2104, 0.0482], ["H", "8c", 0.2365, 0.091, 0.3996], ["Tb", "4b", 0, 0.3568, 0.25], ["C", "4a", 0.4237, 0, 0], ["C", "4b", 0, 0.0932, 0.25], ["C", "4b", 0, 0.8733, 0.25], ["C", "8c", 0.2282, 0.2567, 0.97], ["O", "8c", 0.0142, 0.4495, 0.0692], ["O", "8c", 0.1649, 0.095, 0.7742], ["O", "8c", 0.1751, 0.3185, 0.0158], ["O", "8c", 0.1796, 0.2557, 0.3423]], "relaxed_in": "r²SCAN+rVV10", "starting_structure": "a measured one from the Crystallography Open Database"}, "values": {"electron_mass_mₑ": 6.5, "electron_masses_by_direction_mₑ": {"along c": 3.1, "along a": 7.3, "along b": "over 50"}, "electron_density_of_states_mass_mₑ": 9.0, "effective_density_of_conduction_states_at_300_K_per_cm3": 6.8e+20, "conduction_bottom_at": "zone-boundary point k = (0.5, 0.5, 0)", "distance_to_the_next_conduction_band_eV": 0.01, "hole_mass_mₑ": 6.8, "hole_masses_by_direction_mₑ": {"along c": 3.0, "along b": 17, "along a": 21}, "hole_density_of_states_mass_mₑ": 7.0, "effective_density_of_valence_states_at_300_K_per_cm3": 4.6e+20, "valence_top_at": "Γ", "distance_to_the_next_valence_band_eV": 0.0}, "ground_state": {"method": "r²SCAN+rVV10", "program": "our DFT code", "energy_above_hull_meV_per_atom": 127, "magnetic_order_without_4f_moments": "none"}, "notes_on_the_results": {"notes": ["Electrons, whose edge lies at the zone-boundary point k = (0.5, 0.5, 0): 3.10 mₑ along c, 7.34 along a and 600 along b, with a harmonic mean of 6.51. Their density-of-states mass, with all bands and valleys, is 9.00 mₑ. At the edge's own wavevector, the next band lies 0.03 eV higher. Among the states within 0.1 eV of the edge, that vertical distance falls to about 0.01 eV."], "on_the_method": {"known_error": "We have no test on bands as narrow as its electrons' and holes', whose masses depend strongly on the functional, and whose real carriers often hop as small polarons."}}, "run_times": {"this_property": ["Our DFT code, r²SCAN+rVV10 single point with band energies, 4 runs (50 atoms, 24 k-points): from 20 s (bands at 28 k-points) to 93 s (bands at 320 k-points) on 16 vCPUs (AMD EPYC), summing to 4.3 min.", "BoltzTraP2, band interpolation and Boltzmann transport (50 atoms, 16 bands, 171 irreducible k-points): 4 s on 4 vCPUs (AMD EPYC).", "Together these used 69 vCPU-minutes."]}}